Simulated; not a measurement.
{"material": "amorphous SiO₂/largely crystalline HfO₂ with an oxide layer of 75% Sr and 25% Y", "family": "dipole layers between amorphous silica and largely crystalline hafnia", "design": {"dopant": "Y", "codopant": "Sr", "share": 75}, "added_cations_1e14_per_cm2": {"Sr": 5.44, "Y": 1.81}, "method": "Learned potentials made this structure. NEP89 quenched the two films, and PET-MAD relaxed them, and then, with every mass set to 25 u, melted the middle of the stack at 5000 K, held it at 3200 K for 4.5 ps, cooled it to 1400 K in 9 ps and then to 100 K, and relaxed it. r²SCAN at 500 eV (PAW, Γ point, dipole correction) then relaxed it for up to 12 steps, towards 0.12 eV/Å. Atoms tagged 0 stayed where the potentials put them, and those tagged 2 moved as one body. The undoped stacks' and crystalline oxides' values were calculated beforehand in the DFT code, with the same PAW files. A threshold shift is the vacuum step of a blank, which is the same stack with a layer of HfO₂, less this stack's.", "check_against_measurements": "This method missed its check: for six elements, differences between mean shifts were 0.32 V off, where 0.25 was allowed and predicting no change gives 0.44. That supports a large change's direction, and not its size. The other quantities are unchecked. Measured with Sr alone, in other stacks: the most negative of five caps of unknown dose (Kirsch et al., Applied Physics Letters, 2008), whose shifts were 0.25 to 0.6 V in size (Sivasubramani et al., VLSI Symposium 2007). Measured with Y alone, in other stacks: −0.14 V for 0.1 nm of its oxide, and −0.22 V for 0.7 nm (Zheng et al., IEEE Transactions on Electron Devices, 2022).", "limits": "There is no silicon channel, gate metal or fixed charge, and the layer was put at the interface by hand. The potentials have no explicit long-range electrostatics. PET-MAD's energies favour large dipoles more than r²SCAN's do, so it probably exaggerates differences between layers. The slab's free faces can set its gap. The melt's height is fixed by an assumed volume for each oxide, which the added thickness mostly repeats.", "note": "This is one small glass. Its step scatters from glass to glass by 0.6 to 1.2 V, depending on the layer, so only the mean of many is a prediction. A state's shares are as the DFT code divides it among the atoms, and another division would give other shares.", "zero_of_the_shifts": "The blank only adds HfO₂ to HfO₂, which should shift nothing, yet its vacuum step lies 0.26 ± 0.05 V from that of the stack with no layer, for an unknown cause. So the zero of these shifts is unsure by about that much, and those from the blank were mostly more negative than the measured ones.", "threshold_shift_of_all_cells_V": {"mean": -1.021, "standard_error": 0.069, "cells": 126, "mean_from_the_stack_with_no_layer": -0.76}, "r2SCAN": {"vacuum_step_hafnia_less_silica_eV": -1.94, "slab_gap_eV": 3.955, "highest_filled_state_shares": {"O": 0.95, "Si": 0.02, "Hf": 0.0, "Sr": 0.02, "Y": 0.0}, "lowest_empty_state_shares": {"O": 0.45, "Si": 0.0, "Hf": 0.54, "Sr": 0.01, "Y": 0.0}, "threshold_shift_V": 0.016, "largest_force_left_eV_per_angstrom": 0.103, "dopants": {"Sr": {"effective_coordination_number": 5.45, "oxygen_bond_angstrom": 2.523, "share_of_its_oxygens_on_Si": 0.59, "share_of_its_oxygens_on_Hf": 0.52}, "Y": {"effective_coordination_number": 5.27, "oxygen_bond_angstrom": 2.261, "share_of_its_oxygens_on_Si": 0.55, "share_of_its_oxygens_on_Hf": 0.55}}, "Si_O_Si_bridges": 40, "oxygens_on_one_Si": 16, "O_O_bonds": 0}, "structure_from_the_learned_potentials": {"cell_angstrom": [10.5, 10.5, 29.0], "elements": "O O O O O Si O Si O O O O Si O Si O Si O Si O O O O Si O Si Si Si O Si O O O Si O Si Si O Si Si O O Si O O Si O Si O O O O O O O Si Si O O O O Si O O O O O O Si O O Si O O O O Hf O Hf Hf Hf Hf O O O O O O O Hf O O O O O O Hf O Hf Hf O O O O O O Hf O O O O Hf O Hf O O O Hf O Hf O O O O Hf O O O O O Hf Hf Hf O O Hf Hf O O Hf O Hf Hf Hf O Sr O O Sr O Sr O Y Sr Sr O O O Sr O Y", "tags": "11101000101010011001111111101001000111111101001000110011101000000100001011211122222121222121112122121111212211212121222222112212221211111211211211111111111111111", "positions_angstrom": [[4.266, 1.665, 10.27], [2.489, 7.662, 9.781], [5.431, 6.24, 10.774], [7.817, 4.798, 7.918], [8.534, 3.292, 10.805], [1.522, 1.25, 6.167], [5.402, 3.393, 7.661], [4.64, 0.647, 6.298], [6.653, 1.916, 14.324], [2.52, 8.545, 5.347], [4.023, 4.425, 9.714], [1.077, 5.396, 6.648], [4.344, 0.405, 9.336], [9.558, 6.74, 7.879], [8.636, 4.002, 6.762], [9.614, 0.984, 9.406], [2.732, 7.409, 11.371], [3.071, 0.876, 6.053], [10.462, 2.067, 8.521], [3.91, 8.42, 11.823], [1.386, 7.741, 12.25], [7.684, 6.774, 9.774], [3.079, 8.549, 16.296], [10.322, 2.928, 13.017], [1.715, 10.16, 13.416], [0.647, 9.224, 12.664], [5.274, 9.262, 11.538], [1.106, 8.886, 6.064], [7.55, 5.914, 12.377], [4.436, 5.568, 5.666], [0.708, 10.421, 5.604], [0.539, 3.058, 9.679], [4.964, 9.688, 5.665], [10.241, 6.297, 6.46], [1.336, 2.779, 5.562], [5.418, 1.519, 15.253], [4.434, 5.038, 11.158], [8.222, 0.378, 11.576], [1.257, 3.368, 15.618], [9.692, 0.578, 11.024], [3.105, 5.85, 11.704], [9.791, 5.35, 9.877], [2.011, 4.146, 6.194], [0.203, 9.808, 11.179], [1.316, 8.785, 7.691], [4.153, 4.334, 8.146], [1.062, 2.742, 14.123], [5.995, 3.208, 6.137], [0.04, 7.7, 5.682], [4.352, 5.691, 7.287], [8.984, 3.301, 13.745], [5.483, 10.447, 15.639], [7.597, 3.036, 6.031], [9.241, 5.176, 5.792], [2.879, 10.228, 9.228], [9.976, 3.917, 10.579], [6.882, 6.77, 11.196], [9.753, 3.099, 7.503], [5.34, 0.02, 12.512], [5.626, 4.54, 5.272], [3.855, 8.33, 7.586], [4.02, 8.399, 5.956], [4.667, 7.1, 5.22], [5.421, 1.825, 5.533], [1.115, 1.322, 7.712], [2.237, 4.683, 15.565], [2.792, 3.655, 7.547], [5.012, 0.698, 7.883], [2.661, 8.774, 8.608], [3.067, 4.83, 5.152], [10.277, 3.468, 16.322], [8.626, 5.834, 8.848], [3.77, 3.88, 18.526], [9.275, 5.866, 20.232], [2.257, 2.061, 23.847], [5.787, 0.224, 20.186], [4.997, 8.966, 16.899], [7.714, 0.948, 18.208], [7.507, 8.459, 23.42], [2.255, 5.873, 22.324], [0.506, 8.46, 23.422], [0.507, 3.209, 23.422], [7.507, 6.986, 22.032], [2.147, 2.468, 16.617], [0.506, 9.711, 21.837], [6.397, 3.167, 19.516], [0.507, 1.738, 22.032], [5.758, 7.314, 23.846], [0.507, 4.46, 21.839], [4.072, 5.855, 19.215], [9.254, 9.753, 23.793], [4.243, 5.874, 17.142], [10.496, 6.263, 15.438], [5.326, 4.551, 15.21], [9.256, 2.061, 23.846], [0.269, 2.083, 19.159], [4.007, 8.459, 23.423], [7.506, 1.736, 22.032], [3.66, 9.587, 19.728], [5.756, 5.872, 22.324], [8.763, 3.828, 18.251], [2.284, 0.601, 20.2], [5.816, 5.809, 20.151], [3.953, 2.034, 14.798], [2.256, 7.312, 23.848], [2.228, 5.928, 20.13], [5.756, 0.623, 22.321], [9.256, 7.312, 23.847], [4.217, 7.882, 18.865], [0.05, 0.198, 17.491], [4.004, 4.459, 21.841], [9.515, 1.992, 17.772], [7.506, 9.71, 21.836], [7.56, 4.789, 19.616], [4.004, 9.709, 21.839], [5.972, 7.782, 15.602], [2.254, 9.754, 23.796], [2.256, 0.624, 22.322], [0.507, 6.987, 22.033], [9.256, 0.624, 22.321], [5.756, 2.063, 23.847], [5.756, 4.504, 23.798], [9.177, 0.491, 20.259], [7.499, 5.948, 17.844], [7.506, 3.208, 23.422], [4.007, 1.737, 22.033], [10.492, 1.644, 12.042], [4.006, 6.985, 22.036], [7.504, 4.46, 21.839], [2.253, 4.504, 23.799], [7.715, 9.684, 19.614], [9.257, 5.873, 22.323], [5.872, 1.572, 18.609], [5.482, 2.332, 16.753], [6.608, 8.943, 18.201], [0.441, 10.394, 19.455], [3.907, 3.721, 16.485], [9.256, 4.502, 23.795], [0.412, 6.245, 17.939], [0.364, 7.102, 19.702], [5.757, 9.754, 23.795], [9.316, 5.318, 16.758], [6.224, 6.011, 16.253], [4.006, 3.208, 23.423], [9.828, 8.81, 13.492], [2.065, 0.163, 15.739], [4.213, 0.131, 18.122], [5.125, 3.932, 12.1], [2.015, 3.224, 20.063], [0.248, 4.198, 12.033], [3.175, 1.471, 12.433], [9.523, 8.622, 19.442], [1.904, 6.749, 16.314], [7.504, 9.954, 13.656], [9.819, 6.368, 13.14], [1.718, 8.71, 19.433], [5.35, 9.769, 9.983], [7.897, 5.356, 15.312], [6.652, 1.928, 10.652], [6.6, 8.296, 11.774], [6.924, 4.044, 13.608]]}, "structure_after_r2SCAN": {"cell_angstrom": [10.5, 10.5, 29.0], "elements": "O O O O O Si O Si O O O O Si O Si O Si O Si O O O O Si O Si Si Si O Si O O O Si O Si Si O Si Si O O Si O O Si O Si O O O O O O O Si Si O O O O Si O O O O O O Si O O Si O O O O Hf O Hf Hf Hf Hf O O O O O O O Hf O O O O O O Hf O Hf Hf O O O O O O Hf O O O O Hf O Hf O O O Hf O Hf O O O O Hf O O O O O Hf Hf Hf O O Hf Hf O O Hf O Hf Hf Hf O Sr O O Sr O Sr O Y Sr Sr O O O Sr O Y", "tags": "11101000101010011001111111101001000111111101001000110011101000000100001011211122222121222121112122121111212211212121222222112212221211111211211211111111111111111", "positions_angstrom": [[4.337, 1.682, 10.242], [2.554, 7.657, 9.792], [5.54, 6.235, 10.755], [7.817, 4.798, 7.918], [8.503, 3.314, 11.141], [1.522, 1.25, 6.167], [5.402, 3.393, 7.661], [4.64, 0.647, 6.298], [6.872, 1.946, 13.86], [2.52, 8.545, 5.347], [4.034, 4.454, 9.714], [1.077, 5.396, 6.648], [4.38, 0.405, 9.33], [9.558, 6.74, 7.879], [8.636, 4.002, 6.762], [9.654, 0.976, 9.427], [2.876, 7.403, 11.365], [3.071, 0.876, 6.053], [10.462, 2.067, 8.521], [4.052, 8.398, 11.829], [1.581, 7.785, 12.288], [7.712, 6.869, 9.683], [3.555, 8.666, 16.02], [10.572, 2.861, 13.056], [1.966, 10.242, 13.354], [0.884, 9.297, 12.649], [5.371, 9.28, 11.526], [1.106, 8.886, 6.064], [7.75, 6.01, 12.261], [4.436, 5.568, 5.666], [0.708, 10.421, 5.604], [0.454, 3.078, 9.707], [4.964, 9.688, 5.665], [10.241, 6.297, 6.46], [1.336, 2.779, 5.562], [5.774, 1.615, 14.955], [4.554, 5.024, 11.14], [8.423, 0.267, 11.611], [1.769, 3.483, 15.433], [9.859, 0.534, 11.023], [3.242, 5.851, 11.734], [9.692, 5.301, 9.944], [2.011, 4.146, 6.194], [0.429, 9.81, 11.138], [1.316, 8.785, 7.691], [4.153, 4.334, 8.146], [1.462, 2.756, 13.995], [5.995, 3.208, 6.137], [0.04, 7.7, 5.682], [4.352, 5.691, 7.287], [9.305, 3.05, 13.956], [5.909, 10.571, 15.415], [7.597, 3.036, 6.031], [9.241, 5.176, 5.792], [2.916, 10.22, 9.242], [9.931, 3.895, 10.682], [6.977, 6.831, 11.127], [9.753, 3.099, 7.503], [5.451, 0.041, 12.483], [5.626, 4.54, 5.272], [3.855, 8.33, 7.586], [4.02, 8.399, 5.956], [4.667, 7.1, 5.22], [5.421, 1.825, 5.533], [1.115, 1.322, 7.712], [2.754, 4.779, 15.264], [2.792, 3.655, 7.547], [5.012, 0.698, 7.883], [2.661, 8.774, 8.608], [3.067, 4.83, 5.152], [10.82, 3.677, 16.151], [8.626, 5.834, 8.848], [4.309, 4.068, 18.255], [9.758, 6.054, 19.921], [2.743, 2.246, 23.54], [6.257, 0.402, 19.881], [5.46, 9.056, 16.641], [8.183, 1.094, 17.91], [7.993, 8.644, 23.112], [2.741, 6.058, 22.017], [0.992, 8.645, 23.115], [0.993, 3.394, 23.115], [7.993, 7.171, 21.724], [2.634, 2.651, 16.506], [0.992, 9.896, 21.53], [6.877, 3.334, 19.196], [0.993, 1.923, 21.725], [6.243, 7.499, 23.539], [0.993, 4.646, 21.532], [4.571, 6.043, 18.911], [9.74, 9.938, 23.486], [4.775, 6.05, 16.837], [10.993, 6.354, 15.145], [5.85, 4.652, 14.936], [9.741, 2.246, 23.538], [0.722, 2.245, 18.888], [4.493, 8.644, 23.116], [7.991, 1.921, 21.724], [4.137, 9.777, 19.432], [6.242, 6.058, 22.017], [9.228, 3.987, 17.98], [2.771, 0.793, 19.898], [6.302, 5.995, 19.853], [4.28, 2.133, 14.634], [2.742, 7.497, 23.541], [2.718, 6.117, 19.817], [6.241, 0.808, 22.014], [9.742, 7.497, 23.54], [4.696, 8.065, 18.577], [0.508, 0.363, 17.218], [4.49, 4.644, 21.534], [9.98, 2.164, 17.494], [7.992, 9.895, 21.529], [8.034, 4.961, 19.315], [4.49, 9.894, 21.531], [6.505, 7.959, 15.29], [2.74, 9.939, 23.489], [2.741, 0.809, 22.015], [0.992, 7.172, 21.726], [9.742, 0.809, 22.014], [6.242, 2.248, 23.539], [6.241, 4.69, 23.491], [9.645, 0.677, 19.961], [7.952, 6.087, 17.528], [7.992, 3.393, 23.115], [4.492, 1.922, 21.726], [10.676, 1.636, 12.001], [4.492, 7.17, 21.728], [7.99, 4.645, 21.532], [2.739, 4.689, 23.492], [8.198, 9.857, 19.307], [9.742, 6.058, 22.016], [6.352, 1.735, 18.298], [5.979, 2.458, 16.425], [7.093, 9.083, 17.92], [0.913, 10.573, 19.177], [4.423, 3.886, 16.224], [9.742, 4.687, 23.488], [0.908, 6.436, 17.63], [0.857, 7.285, 19.392], [6.243, 9.939, 23.488], [9.817, 5.478, 16.497], [6.754, 6.156, 15.891], [4.492, 3.393, 23.116], [10.065, 8.917, 13.487], [2.536, 0.3, 15.616], [4.677, 0.273, 17.814], [5.288, 3.91, 12.028], [2.49, 3.406, 19.706], [0.288, 4.198, 12.08], [3.33, 1.62, 12.374], [10.015, 8.807, 19.155], [2.394, 6.875, 15.949], [7.71, 9.831, 13.666], [10.024, 6.517, 12.995], [2.201, 8.896, 19.126], [5.408, 9.79, 9.974], [8.439, 5.512, 14.996], [6.684, 1.749, 10.923], [6.704, 8.334, 11.73], [7.388, 4.035, 13.309]]}, "run_times": ["melt and quench of 2 cells with the learned potential PET-MAD, 64 runs (161 atoms): 2,506 to 7,075 s each on 4 vCPUs (AMD EPYC, Intel Xeon).", "r²SCAN relaxation, 128 runs (161 atoms): 135 to 1,122 s each on 16 vCPUs (AMD EPYC, Intel Xeon).", "HSE06 single point, 4 runs (161 atoms): 545 to 1,214 s each on 16 vCPUs (AMD EPYC, Intel Xeon)."]}